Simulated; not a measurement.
{"material": "GaN with Be on 16.7% of the cation sites and Ge on 16.7% of the cation sites, stress-free", "series": ["GaN with 8 Be on cation sites and 8 X on cation sites, in a cell of 48 formula units, stress-free: the element X changes", "GaN with n Be on cation sites and n Ge on cation sites, in a cell of 48 formula units, stress-free: the number n changes", "GaN with 8 X on cation sites and 8 Ge on cation sites, in a cell of 48 formula units, stress-free: the element X changes"], "method": "Plane-wave PAW DFT in our DFT code, with static nuclei, in a neutral periodic cell of 48 formula units, Ga32Be8Ge8N48. Structures were searched with the learned potential PET-MAD, which also proposed the steps, and relaxed on r²SCAN+rVV10's forces at the k-point (¼, ¼, ¼). Values in r²SCAN, PBEsol and LDA are each relaxed again in that functional, on its own lattice, and HSE06's are single points on the r²SCAN+rVV10 structures. Energies, gaps and charges are taken on four k-points that include Γ, after a search for lower electronic states, which also tries spin in the main method, and in the others if the gap is narrow. A gap is between the last filled and the first empty level there, a defect's included. The smooth cutoff is centred at 570 eV, or 510 eV in HSE06. The cell's size and c/a are free, and it keeps its hexagonal shape. The cations are in one fixed quasi-random arrangement. Coordinations are Hoppe's effective ones, with their weighted bond lengths. The dopants' and vacancies' sites aren't searched again in the reversed state, so it can differ in energy. Uniform reversal is a climbing elastic band on which the columns of atoms along c are held in step. The atoms are otherwise free. A barrier is its top over the starting state. That top wasn't tested for a second unstable direction, so a lower way may lie beside it. The polarisation is half the charge that a reversal moves along c, by Berry phases. Those phases, and the images' and the reversed state's energies, are at (¼, ¼, ¼). The steepest slope is the field along c at which the band's own path would run downhill throughout. Nothing is relaxed in a field, so it only estimates the intrinsic coercive field. Real films switch by nuclei and moving walls, at lower fields. The free path holds no atoms, and its barrier depends on the cell's size. It was searched with PET-MAD, on which its way between the saddles rests. The other methods have only the saddle that is highest in the main one.", "known_errors": ["The checks against measurements give mean differences, for r²SCAN+rVV10 unless another method is named. Our marks were set beforehand. A value's is in brackets, and changes between compositions or stresses have to be within 50% of their size, with 80% going the right way.", "The polarisation, against the remanent one of AlScN, AlBN, AlYN, AlGdN, GaScN and ZnMgO films: 7% off on 15 values (mark 10%); the changes are 37% off; 6 of 6 go the right way. This met our marks.", "The steepest slope of a uniform reversal's energy against its polarisation, in stress-free cells, against alloy films' coercive fields: 4.0 times as large on 9 values (mark 50%). This missed our marks. In clamped AlScN it's 6 times. Films switch by nuclei and moving walls.", "That slope's relative changes, against those of coercive fields: the changes are 39% off; 12 of 14 go the right way. This met our marks.", "Barriers have no measured values. Other dopants weren't checked, nor the effects of vacancies.", "VASP's r²SCAN+rVV10 differs by 1% on 6 barriers (of 228 meV per formula unit on average).", "In undoped crystals, on 24 barriers (of 409 meV per formula unit on average), the differences from the RPA are 3% for r²SCAN+rVV10, 4% for r²SCAN, 8% for PBEsol, 4% for LDA and 2% for HSE06.", "The free path is searched twice, the second time harder, and the lower sound one is kept. ", "Our DFT code warns that the Berry phases' mesh is coarse, but 2×2×4 k-points changed 7 polarisations by 0.2% at most.", "Another quasi-random arrangement of the dopants changed 12 uniform barriers by 4% on average, and 19 meV per formula unit at most."], "starting_state": {"r²SCAN+rVV10": {"a_A": 3.113, "c_A": 5.069, "c_over_a": 1.628, "mean_u": 0.3765, "least_and_most_buckling_of_a_column_A": [0.56, 0.78], "volume_per_cation_site_A3": 21.27, "by_element": {"Ga": {"coordination": 4.0, "bond_A": 1.935, "bader_charge_e": 1.66}, "Be": {"coordination": 3.8, "bond_A": 1.795, "bader_charge_e": 1.73}, "Ge": {"coordination": 4.0, "bond_A": 1.87, "bader_charge_e": 2.07}, "N": {"coordination": 3.9, "bond_A": 1.897, "bader_charge_e": -1.74}}}, "gap_eV": {"r²SCAN+rVV10": 2.15, "HSE06": 3.04}}, "uniform_reversal": {"by the layered hexagonal structure": {"motion": "Each buckled layer flattens, and buckles the other way.", "barrier_meV_per_formula_unit": {"r²SCAN+rVV10": 469.7, "r²SCAN": 470.3, "PBEsol": 444.9, "LDA": 462.0, "HSE06": 466.8}, "polarisation_uC_per_cm2": {"r²SCAN+rVV10": 140.0, "r²SCAN": 139.3, "PBEsol": 139.7, "LDA": 142.5}, "steepest_slope_as_a_field_there_and_back_MV_per_cm": {"r²SCAN+rVV10": [38.2, 38.7], "r²SCAN": [38.5, 39.1], "PBEsol": [36.4, 36.7], "LDA": [38.1, 38.3]}, "reversed_state's_energy_meV_per_formula_unit": {"r²SCAN+rVV10": 1.5, "r²SCAN": 1.1, "PBEsol": 1.5, "LDA": 2.0}, "r²SCAN+rVV10": {"anions'_mean_travel_against_the_cations_A": 1.252, "effective_charge_of_an_anion_over_that_travel_e": -2.97, "images": {"charge_switched_uC_per_cm2": [0.0, 6.4, 20.3, 42.5, 71.6, 104.8, 140.7, 177.9, 212.2, 239.4, 260.0, 273.6, 280.0], "energy_meV_per_formula_unit": [0.0, 18.5, 78.7, 188.0, 325.0, 430.9, 470.4, 428.0, 313.2, 181.9, 78.8, 20.0, 1.5], "largest_force_left_eV_per_A": 0.04}}, "top": {"r²SCAN+rVV10": {"a_A": 3.205, "c_A": 4.79, "c_over_a": 1.495, "mean_u": 0.5002, "least_and_most_buckling_of_a_column_A": [-0.01, 0.02], "volume_per_cation_site_A3": 21.3, "by_element": {"Ga": {"coordination": 3.4, "bond_A": 1.913, "bader_charge_e": 1.7}, "Be": {"coordination": 2.9, "bond_A": 1.724, "bader_charge_e": 1.74}, "Ge": {"coordination": 3.6, "bond_A": 1.87, "bader_charge_e": 2.09}, "N": {"coordination": 3.2, "bond_A": 1.862, "bader_charge_e": -1.77}}}, "gap_eV": {"r²SCAN+rVV10": 1.39, "HSE06": 2.23}}}}, "lowest_free_path_found": {"search": "PET-MAD relaxed 10 paths, towards 1 reversed state. The one that was kept, by its r²SCAN+rVV10 top, began as the route by the layered hexagonal structure, taken by single columns. It has 18 high summits in PET-MAD, of which r²SCAN+rVV10 refined 1.", "barrier_meV_per_formula_unit": {"r²SCAN+rVV10": 103.7, "r²SCAN": 97.5, "PBEsol": 97.8, "LDA": 104.8, "HSE06": 94.4}, "r²SCAN+rVV10": {"barrier_eV_per_cell": 4.98, "barrier_over_the_lowest_uniform_one": 0.22, "columns_at_the_top": {"under a fifth of the way": 14, "on their way": 1, "over four fifths of the way": 9}}, "top": {"r²SCAN+rVV10": {"a_A": 3.123, "c_A": 5.166, "c_over_a": 1.654, "mean_u": 0.4771, "least_and_most_buckling_of_a_column_A": [-0.83, 0.69], "volume_per_cation_site_A3": 21.82, "by_element": {"Ga": {"coordination": 3.9, "bond_A": 1.93, "bader_charge_e": 1.67}, "Be": {"coordination": 3.8, "bond_A": 1.792, "bader_charge_e": 1.73}, "Ge": {"coordination": 3.9, "bond_A": 1.87, "bader_charge_e": 2.07}, "N": {"coordination": 3.8, "bond_A": 1.894, "bader_charge_e": -1.75}}}, "gap_eV": {"r²SCAN+rVV10": 2.24, "HSE06": 3.12}}}, "changes": {"from": "GaN, stress-free", "the barrier to uniform reversal by the layered hexagonal structure, in meV per formula unit": {"r²SCAN+rVV10": -20.5, "r²SCAN": -25.1, "PBEsol": -23.2, "LDA": -25.0, "HSE06": -22.9, "methods_agree_on_the_sign": "yes"}, "the barrier on the lowest free path found, in meV per formula unit": {"r²SCAN+rVV10": -22.5, "r²SCAN": -22.5, "PBEsol": -20.7, "LDA": -21.8, "HSE06": -22.0, "methods_agree_on_the_sign": "yes"}, "the polarisation that reverses by the layered hexagonal structure, in μC/cm²": {"r²SCAN+rVV10": 5.8, "r²SCAN": 5.8, "PBEsol": 6.0, "LDA": 5.9, "methods_agree_on_the_sign": "yes"}}, "r²SCAN+rVV10_structure_at_the_top_by_the_layered_hexagonal_structure": {"cell_A": [[9.614, 0.0, 0.0], [0.0, 11.101, 0.0], [0.0, 0.0, 9.58]], "fractional_positions": {"Ga": "0.9955 0.9925 0.9668; 0.1738 0.2464 0.9668; 0.0080 0.1706 0.2150; 0.0038 0.9959 0.4711; 0.1764 0.2443 0.4720; 0.0090 0.1642 0.7227; 0.1715 0.4112 0.7219; 0.0003 0.6648 0.2159; 0.1708 0.9171 0.2105; 0.0082 0.5009 0.4705; 0.9977 0.6693 0.7225; 0.1803 0.9277 0.7288; 0.3318 0.1664 0.2181; 0.4895 0.4163 0.2149; 0.4891 0.2456 0.4820; 0.3375 0.5005 0.9395; 0.5035 0.7608 0.9548; 0.4972 0.9200 0.2033; 0.4965 0.7587 0.4854; 0.4923 0.9267 0.7339; 0.8302 0.2426 0.9616; 0.6637 0.1648 0.2217; 0.6599 0.9977 0.4712; 0.8353 0.2478 0.4754; 0.6568 0.1671 0.7158; 0.8281 0.4158 0.7179; 0.6651 0.5021 0.9553; 0.8292 0.9167 0.2024; 0.6615 0.4995 0.4820; 0.8305 0.7535 0.4744; 0.6587 0.6656 0.7252; 0.8264 0.9166 0.7348", "Be": "0.1690 0.4150 0.2169; 0.3452 0.0054 0.9678; 0.3376 0.9994 0.4711; 0.3342 0.1680 0.7210; 0.4974 0.4130 0.7244; 0.3406 0.6650 0.7285; 0.6618 0.9960 0.9661; 0.8256 0.7568 0.9636", "Ge": "0.0028 0.5017 0.9657; 0.1689 0.7517 0.9485; 0.1738 0.7547 0.4918; 0.4967 0.2426 0.9564; 0.3294 0.6587 0.2124; 0.3364 0.5024 0.4998; 0.8363 0.4164 0.2168; 0.6670 0.6657 0.2113", "N": "0.0011 0.9990 0.2095; 0.1677 0.2676 0.2195; 0.0035 0.1656 0.4680; 0.1734 0.4181 0.4961; 0.9998 0.9950 0.7286; 0.1820 0.2421 0.7195; 0.0019 0.1645 0.9699; 0.1662 0.4194 0.9432; 0.0091 0.4934 0.2000; 0.1691 0.7470 0.2188; 0.0104 0.6697 0.4737; 0.1804 0.9162 0.4780; 0.9954 0.4999 0.7367; 0.1822 0.7427 0.7221; 0.9951 0.6732 0.9648; 0.1758 0.9126 0.9613; 0.3312 0.9985 0.2025; 0.5028 0.2512 0.2034; 0.3346 0.1511 0.4509; 0.4919 0.4172 0.4562; 0.3361 0.0216 0.7360; 0.4865 0.2598 0.7353; 0.3375 0.1603 0.9898; 0.4994 0.4135 0.9817; 0.3155 0.4970 0.2263; 0.4975 0.7422 0.2124; 0.3301 0.6644 0.4514; 0.4830 0.9213 0.4682; 0.3485 0.5090 0.7133; 0.4858 0.7471 0.7286; 0.3305 0.6673 0.9859; 0.5048 0.9290 0.9691; 0.6653 0.9988 0.2402; 0.8328 0.2528 0.2158; 0.6632 0.1731 0.4770; 0.8372 0.4210 0.4502; 0.6638 0.9994 0.6981; 0.8348 0.2496 0.7212; 0.6621 0.1545 0.9612; 0.8366 0.4179 0.9850; 0.6694 0.5006 0.2173; 0.8307 0.7454 0.2359; 0.6596 0.6664 0.4573; 0.8356 0.9188 0.4666; 0.6531 0.4925 0.7200; 0.8274 0.7472 0.7039; 0.6771 0.6721 0.9793; 0.8178 0.9087 0.9705"}}, "run_times": ["one route's r²SCAN+rVV10 relaxations and elastic bands in our DFT code, with starts and steps from PET-MAD (96 atoms): 954 s on 8 vCPUs (Intel Xeon 6975P-C).", "a search for paths with PET-MAD, and its r²SCAN+rVV10 saddles in our DFT code, 2 runs (96 atoms): 2,673 to 7,141 s each on 16 vCPUs (AMD EPYC 9755, Intel Xeon 6975P-C).", "r²SCAN+rVV10 single points in our DFT code, with a search for lower electronic states and Bader charges (96 atoms): 648 s on 8 vCPUs (AMD EPYC 9755).", "the phases, bands and saddle relaxed again in r²SCAN, in our DFT code, with steps from PET-MAD (96 atoms): 1,248 s on 8 vCPUs (AMD EPYC 9755).", "r²SCAN single points in our DFT code, with a search for lower electronic states (96 atoms): 152 s on 8 vCPUs (AMD EPYC 9755).", "the phases, bands and saddle relaxed again in PBEsol, in our DFT code, with steps from PET-MAD (96 atoms): 704 s on 8 vCPUs (AMD EPYC 9755).", "PBEsol single points in our DFT code, with a search for lower electronic states (96 atoms): 96 s on 8 vCPUs (AMD EPYC 9755).", "the phases, bands and saddle relaxed again in LDA, in our DFT code, with steps from PET-MAD (96 atoms): 667 s on 8 vCPUs (AMD EPYC 9755).", "LDA single points in our DFT code, with a search for lower electronic states (96 atoms): 94 s on 8 vCPUs (AMD EPYC 9755).", "HSE06 single points in our DFT code, with a search for lower electronic states (96 atoms): 41 s on one H100.", "r²SCAN+rVV10 single points in our DFT code, with a search for lower electronic states and Berry phases (96 atoms): 198 s on 8 vCPUs (AMD EPYC 9755).", "r²SCAN single points in our DFT code, with a search for lower electronic states and Berry phases (96 atoms): 211 s on 8 vCPUs (AMD EPYC 9755).", "PBEsol single points in our DFT code, with a search for lower electronic states and Berry phases (96 atoms): 143 s on 8 vCPUs (AMD EPYC 9755).", "LDA single points in our DFT code, with a search for lower electronic states and Berry phases (96 atoms): 120 s on 8 vCPUs (AMD EPYC 9755)."]}